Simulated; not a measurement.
{"title": "A matched pair for the selective deposition of Ru: Ru(tmm)(CO)₃, with Et₂S₂ as the inhibitor, on Ru(0001) and on SiO₂", "precursor": "Ru(tmm)(CO)₃ [tricarbonyl(trimethylenemethane)ruthenium]", "inhibitor": "Et₂S₂ [diethyl disulfide]", "series": ["Selective deposition: Ru(tmm)(CO)₃ [tricarbonyl(trimethylenemethane)ruthenium], after each inhibitor, on two surfaces. The first is bare Ru(0001), and the second is amorphous SiO₂ with 4.1 OH per nm²"], "method": "Plane-wave PAW DFT, on periodic slabs. Learned potentials quenched any glass and proposed the poses and paths, and r²SCAN+rVV10 refined the lowest, so it gives the structures, bond lengths and charges. The other functionals' energies are single points on those structures, with hybrids only where the slab has a gap. A lower pose or path may exist, and only a few sorts of first reaction were searched. On a layer those were up to three sorts at what is left of the surface, and one attack on the inhibitor.", "known_errors": "Such calculations failed our test of whether they predict a measured selectivity. A kinetic rule, which we fixed beforehand, turned their energies into a call of growth on one surface, on the other, or with no selectivity. It was right for 22 of 50 published cases (44%), where always saying “no selectivity” is right for 25. Of the 25 selective cases it got 6 and had 3 backwards, and it called 9 of the other 25 selective. Where all the functionals agreed it was right for 19 of 38. On 24 further cases it got 11, as does that same guess. This tests the slabs, the energies and that rule together, and says nothing of any one energy's accuracy. The simpler comparisons of rates that are given here weren't tested themselves, and neither they nor the methods' agreement should be read as a forecast of whether or where a film grows. Each surface is one small, ideal patch, which is taken to stay as it is. A rate is that of the most reactive site that was found, however scarce, so a face with few such sites can seem as reactive as one with many. Steps, grain boundaries, dirt, later reactions, the precursor's decomposition in the gas and the growth of nuclei are left out, so a ratio of first steps' rates isn't a film's selectivity. This method's transition states missed our check against measurements: r²SCAN+rVV10 put 18 of 19, mostly of small molecules on silicon and metals, lower against the gas than experiments do, and was off by 0.38 eV on average (76% of their mean size, or 3.7 decades in a rate at 250 °C), and rev-vdW-DF2 by 0.30 eV (59%). A second check judged r²SCAN+rVV10's mean errors by pass marks that we fixed beforehand. Its measurements are mostly of small molecules, and its desorptions mostly of weakly bound ones, near 200 K. The 55 free-energy barriers to desorption from metals were 22% off, mostly too high, which passes, but is no better than guessing one value for all (rev-vdW-DF2 was 30% off, mostly too low, and misses). Without Au and Ag r²SCAN+rVV10's error is 32%, which would miss. The 31 on bare oxides and graphite were 18% off, which passes (rev-vdW-DF2 was 29% off, and misses). The 20 prefactors of desorption were 1.5 decades off, mostly too high, which only just passes, but is no better than guessing one value for all. The 16 free-energy barriers to a first reaction on metals were 26% off, mostly too low, which misses (rev-vdW-DF2 was 26% off, mostly too low, and misses). The 14 free-energy barriers to a layer's decomposition on metals were 51% off, mostly too high, which misses, and is no better than guessing one value for all (rev-vdW-DF2 was 50% off, and misses). The worst was four times too high, in a perfect layer that left its fragments no free site, and 3 more layers gave no value. The 10 chances that a precursor reacts at a collision were 4.2 decades off, too high in 8, which misses, and is no better than guessing one value for all (rev-vdW-DF2 was 4.0 decades off, too high in 8, and misses). About half of those references are our estimates from the dose that saturates a face, whereas the calculation is for its best site. The 12 chances that H₂ or CH₄ reacts at a collision with a metal were 1.6 decades off, too high in 12, which passes (rev-vdW-DF2 was 1.0 decades off, too high in 10, and passes). The 43 full layers' densities were 27% off, which misses. On metals the outcome was right for 42 of 43 molecules that react on heating, and 18 of 27 that leave whole, which misses. Another 5 of its slowest cases hadn't ended. No rate was checked for a precursor of Mo, Ru or Hf, on a native oxide, or for any precursor on a layer. The SiO₂ slab isn't in its lowest form. The values here count from the slab as it was prepared, unless they say otherwise.", "definitions": "Energies are electronic ones, in eV, with no zero-point term. A binding energy, a top and a reaction energy count from the surface and the molecule apart, and are negative where they lie lower. A reaction's top is its highest saddle, or what stands in for one, and its products may lie higher still. Its barrier is that top above the whole molecule's bound state, as it's given. No barrier was searched between that state and the gas or a path's start, so the desorption barrier is taken as the binding's size. A reaction's values are those of the site where its path was followed, and its product may lie lower at another. A table of the fastest reaction's rates takes each method's own fastest at each temperature. But on a layer each reaction's way in from the gas was followed too, and gives the top where it's the harder step. A layer's loss counts from the intact layer, with any co-reactant apart. It's that of one of the better-held molecules, so a weaker one may go sooner, and the last ones later. A method that has no value for it is given r²SCAN+rVV10's in the fates. Those and the uptakes are a freshly dosed layer's, before any co-reactant. A star marks what is bound to the surface, and ·H a molecule or ligand that has taken up a hydrogen.", "rates": {"about": "Rates are by transition-state theory, from each named method's energies on r²SCAN+rVV10's structures, with a value for each temperature. The spread is the range of the methods' logarithms. rev-vdW-DF2 and optB88-vdW are close kin, so their agreement shows little. Gases are ideal, with their translation, rigid rotation, symmetry number and spin. Calculated vibrations are r²SCAN+rVV10's harmonic ones, of the whole molecule and of the surface's light atoms that it engages. A small imaginary one counts as real, and any under 50 cm⁻¹ is raised to that. Estimated vibrations come from a rule of ours, which turns a gas's rigid motions into soft vibrations and is fitted to calculated ones, so their prefactors are only typical ones. On 919 calculated states, most of them outside that fit, it misses the free energy's thermal part by 12% on average (about 13-fold in a rate at 280 °C), and by far more with bulky ligands, so it's shifted to match a like calculated state where there is one. For a bulky precursor that is bonded or reacting on an insulator's layer, that shift instead comes from fits of ours to how tightly its structure is held, made on about 4,000 calculated states. With each face left out in turn, they miss those states' thermal part by 5% on average (about threefold in a rate at 250 °C). They're less sure in the most crowded states, and at a top that is no saddle. On a conductor's layer the same fits are used, and are less sure, since they were made on insulators. They're corrected there by half of their mean miss on the clean face, for that precursor or else for others. Every site is taken to cover 0.2 nm², to match the calculated one, to ignore its neighbours and to trap each molecule that strikes it while it's empty. Desorption follows from that by detailed balance. “At once” marks a constant over kT/h, about 10¹³ s⁻¹, where this theory fails and no spread is given. A reaction's rate is how fast an unreacted site is converted for good, if that were its only reaction. A product can fall back until its by-product leaves, or until a further step uses it up, which is assumed to take a second. Only the time that a site spends unreacted is counted, so a rate can exceed that step's. A reaction with no barrier, whose product lies below the bound molecule, is taken straight from the gas, with no wait as that molecule, so its rate is an upper limit. A layer's group that leaves as a molecule counts as lost only once it's in the gas. An H atom that splits off an arriving molecule on a metal is assumed not to return. The rate includes the wait for a molecule, so it can't exceed the collisions, and methods that all reach that limit may still differ on the barrier. Tunnelling, other conformers and a weakly bound molecule's free gliding are left out, so the spread isn't the whole error. These are single steps on an ideal face, and not rates of growth.", "celsius": [150, 250, 350], "pressures_Pa": {"precursor": 10, "inhibitor": 100}}, "surfaces": {"Ru(0001)": {"is": "bare Ru(0001)", "work_function_eV": {"r²SCAN+rVV10": 5.15}}, "SiO₂": {"is": "amorphous SiO₂ with 4.1 OH per nm²", "note": "This is one patch of 1.5 nm² of one glass, whose sites differ from each other and from other patches'. It has strained small rings, and hollows about 5 Å deep.", "its_form_here": "These are the values of another form of the surface, 0.02 eV below the prepared one in r²SCAN+rVV10, to which it relaxed once a molecule was taken off.", "slab's_band_edges_from_the_vacuum_eV": {"r²SCAN+rVV10": {"highest_filled": -7.92, "lowest_empty": -1.73}, "HSE06-D3(BJ)": {"highest_filled": -8.86, "lowest_empty": -1.55}}}}, "precursor_on_the_clean_surfaces": {"Ru(0001)": {"cell": "1.01 nm², 64 atoms before the gas, 3×3 k-points and 540 eV", "doubts": ["Some of these results are doubtful; see the notes after them."], "whole_molecule": {"held_by": "10 bonds between its C and the face's Ru, 3 bonds between its Ru and the face's Ru and 1 bond between its O and the face's Ru", "shortest_distances_Å": {"its C to the face's Ru": 2.0, "its Ru to the face's Ru": 2.66, "its O to the face's Ru": 2.19}, "its_most_stretched_bond": "Ru–C, by 61%", "bader_charge_of_the_bound_molecule_e": -1.39, "binding_energy_eV": {"r²SCAN+rVV10": -4.17, "rev-vdW-DF2": -3.54, "optB88-vdW": -3.2, "spread": "0.97 eV (23%)"}, "vibrations": "calculated", "desorption": {"log10_prefactor_per_second_at_250_C": 18.9, "log10_rate_constant_per_second": {"r²SCAN+rVV10": [-32.3, -22.5, -15.8], "rev-vdW-DF2": [-24.7, -16.3, -10.7], "optB88-vdW": [-20.7, -13.1, -8.0], "spread": [11.6, 9.4, 7.8]}}}, "fastest_reaction_by_r²SCAN+rVV10_at_250_C": {"equation": "Ru(tmm)(CO)₃ → C₇H₅O₃Ru* + H*, by C–H scission", "doubts": ["Its top is the highest structure on the lowest way through all that DFT's search calculated, and may be no true saddle.", "Some of these results are doubtful; see the notes after them."], "sort": "scission of one of its C–H bonds", "lengths_at_its_top_Å": {"C–H, parting": 1.57}, "bader_charge_of_the_gas's_atoms_at_its_end_e": -1.74, "reaction_energy_eV": {"r²SCAN+rVV10": -4.55, "rev-vdW-DF2": -3.88, "optB88-vdW": -3.49, "spread": "1.06 eV (23%)"}, "vibrations": "calculated", "log10_prefactor_per_second_at_250_C": 13.1, "notes_on_the_results": {"doubts": ["An approximate top stands in for its transition state, so its rate is rough."]}}, "other_reactions": [{"equation": "Ru(tmm)(CO)₃ → Ru(tmm)(CO)₂* + CO*", "doubts": ["Some of these results are doubtful; see the notes after them."], "r²SCAN+rVV10": {"reaction_energy_eV": -4.26}, "notes_on_the_results": {"doubts": ["At 250 °C its product mostly falls back.", "Its top has no imaginary vibration among the atoms that were moved, so it's very flat, or needs more of the face to move.", "Its reaction energy is that of a lower form of the product, to which no way was calculated."]}}], "notes_on_the_results": {"doubts": ["The bound molecule has a bond far longer than in the gas (Ru–C, by 61%), so it's only loosely called whole. Its binding, and the barriers that count from it, are those of a molecule that has already opened or partly come apart."]}}, "SiO₂": {"cell": "1.45 nm², 101 atoms before the gas, 1×1 k-points and 540 eV", "whole_molecule": {"held_by": "1 hydrogen bond between its O and the face's H", "shortest_distances_Å": {"its O to the face's H": 2.04}, "bader_charge_of_the_bound_molecule_e": 0.04, "binding_energy_eV": {"r²SCAN+rVV10": -0.86, "rev-vdW-DF2": -0.73, "optB88-vdW": -1.06, "HSE06-D3(BJ)": -0.93, "ωB97M-V": -0.89, "spread": "0.33 eV (38%)"}, "vibrations": "calculated", "desorption": {"log10_prefactor_per_second_at_250_C": 17.6, "log10_rate_constant_per_second": {"r²SCAN+rVV10": [8.8, 10.5, 11.6], "rev-vdW-DF2": [10.3, 11.7, 12.7], "optB88-vdW": [6.3, 8.5, 9.9], "HSE06-D3(BJ)": [7.9, 9.8, 11.0], "ωB97M-V": [8.4, 10.2, 11.4], "spread": [4.0, 3.2, 2.8]}}}, "fastest_reaction_by_r²SCAN+rVV10_at_250_C": {"equation": "O–H* + Ru(tmm)(CO)₃ → O–Ru(CO)₃(tmm·H)*", "doubts": ["Some of these results are doubtful; see the notes after them."], "sort": "addition of the face's O–H to its tmm ligand and its Ru", "lengths_at_its_top_Å": {"O–H, parting": 1.51, "H–C, forming": 1.3, "Ru–O, forming": 3.41}, "bader_charge_of_the_gas's_atoms_at_its_end_e": 0.73, "reaction_energy_eV": {"r²SCAN+rVV10": -1.23, "rev-vdW-DF2": -1.05, "optB88-vdW": -1.39, "HSE06-D3(BJ)": -1.19, "ωB97M-V": -1.33, "spread": "0.34 eV (28%)"}, "vibrations": "calculated", "log10_prefactor_per_second_at_250_C": 12.0, "notes_on_the_results": {"doubts": ["By r²SCAN+rVV10 at 250 °C its product mostly falls back, so its rate rests on the assumed further step, and would be higher if that is quicker.", "Its reaction energy is that of a lower form of the product, to which no way was calculated."]}}, "other_reactions": [{"equation": "Ru(tmm)(CO)₃ → Ru(tmm)(CO)₂* + CO", "doubts": ["Some of these results are doubtful; see the notes after them."], "r²SCAN+rVV10": {"reaction_energy_with_the_by_product_in_the_gas_eV": 0.93}, "notes_on_the_results": {"doubts": ["Its saddle is very loose, or another motion's."]}}]}}, "inhibitor_on_the_clean_surfaces": {"Ru(0001)": {"cell": "1.01 nm², 64 atoms before the gas, 3×3 k-points and 510 eV", "whole_molecule": {"held_by": "no bond or hydrogen bond, going by distances", "shortest_distances_Å": {"its H to the face's Ru": 2.16}, "bader_charge_of_the_bound_molecule_e": 0.0, "binding_energy_eV": {"r²SCAN+rVV10": -0.86, "rev-vdW-DF2": -0.65, "optB88-vdW": -0.76, "spread": "0.21 eV (24%)"}, "vibrations": "calculated", "desorption": {"log10_prefactor_per_second_at_250_C": 16.7, "log10_rate_constant_per_second": {"r²SCAN+rVV10": [6.7, 8.6, 9.9], "rev-vdW-DF2": [9.2, 10.7, 11.6], "optB88-vdW": [7.9, 9.6, 10.7], "spread": [2.5, 2.1, 1.7]}}}, "fastest_reaction_by_r²SCAN+rVV10_at_250_C": {"equation": "Et₂S₂ → C₂H₅S* + C₂H₅S*", "doubts": ["Some of these results are doubtful; see the notes after them."], "sort": "scission of its S–S bond", "bader_charge_of_the_gas's_atoms_at_its_end_e": -0.59, "reaction_energy_eV": {"r²SCAN+rVV10": -5.25, "rev-vdW-DF2": -4.71, "optB88-vdW": -4.54, "spread": "0.71 eV (14%)"}, "vibrations": "calculated", "notes_on_the_results": {"doubts": ["No barrier was found on the path to its product, so its rate is an upper limit.", "Its reaction energy is that of a lower form of the product, to which no way was calculated."]}}}, "SiO₂": {"cell": "1.45 nm², 101 atoms before the gas, 1×1 k-points and 540 eV", "whole_molecule": {"held_by": "2 hydrogen bonds between its S and the face's H", "shortest_distances_Å": {"its S to the face's H": 2.28}, "bader_charge_of_the_bound_molecule_e": 0.09, "binding_energy_eV": {"r²SCAN+rVV10": -1.04, "rev-vdW-DF2": -1.01, "optB88-vdW": -1.28, "HSE06-D3(BJ)": -1.19, "ωB97M-V": -1.06, "spread": "0.27 eV (26%)"}, "vibrations": "calculated", "desorption": {"log10_prefactor_per_second_at_250_C": 16.9, "log10_rate_constant_per_second": {"r²SCAN+rVV10": [5.9, 8.1, 9.5], "rev-vdW-DF2": [6.3, 8.4, 9.7], "optB88-vdW": [3.0, 5.7, 7.5], "HSE06-D3(BJ)": [4.1, 6.6, 8.2], "ωB97M-V": [5.7, 7.9, 9.3], "spread": [3.3, 2.7, 2.2]}}}, "reactions": "None was found, of the sorts that are searched."}}, "inhibitor_layers": {"Ru(0001)": {"form": "a layer of C₂H₅S from Et₂S₂, held by S–Ru bonds (Et₂S₂ → 2 C₂H₅S*)", "molecules_in_the_cell": 4, "molecules_per_nm2": 2.5, "height_Å": 5.0, "bonds_to_the_face": {"S–Ru": {"for_each_molecule": 6.0, "mean_Å": 2.35}}, "share_of_the_face_hidden_from_above": 0.94, "widest_opening_from_above_Å": 1.0, "widest_opening_with_one_missing_Å": 5.0, "energy_of_adding_the_first_eV": {"r²SCAN+rVV10": -5.54, "rev-vdW-DF2": -4.97, "optB88-vdW": -4.79, "spread": "0.75 eV (14%)"}, "loss_by_heat": {"equation": "C₂H₅S* → C₂H₅* + S*", "doubts": ["Some of these results are doubtful; see the notes after them."], "reaction_energy_eV": {"r²SCAN+rVV10": 0.09, "rev-vdW-DF2": 0.03, "optB88-vdW": 0.0, "spread": "0.09 eV"}, "vibrations": "calculated and estimated", "log10_rate_of_crossing_its_top_per_molecule_per_second": {"r²SCAN+rVV10": [6.7, 7.9, 8.8], "rev-vdW-DF2": [7.6, 8.6, 9.4], "optB88-vdW": [7.4, 8.5, 9.2], "spread": [0.9, 0.7, 0.6]}, "notes_on_the_results": {"doubts": ["By r²SCAN+rVV10 at 250 °C its product mostly falls back, so its rate of crossing is an upper limit on its decomposing by this path.", "In C₂H₅S* → C₂H₅* + S* nothing was followed to the gas. Its products lie where the path ended, which may be far above their lowest places. So the molecule may decompose nearly as fast as it crosses that top.", "The layer is crowded, in that its weakest molecule gains 1.2 eV less than a lone one in r²SCAN+rVV10. Any one molecule's loss can relieve that, so a fast loss may only thin the layer."]}}}, "SiO₂": {"no_layer": "No layer was built, since by r²SCAN+rVV10 the whole molecule leaves within a second even at 100 °C, and no reaction that was found would leave a lasting product within an hour at 1 kPa and up to 400 °C."}}, "precursor_on_a_full_layer": {"Ru(0001)": {"note": "These take the layer as given, though r²SCAN+rVV10 doesn't show it to stay at 150 or 250 or 350 °C.", "cell": "1.57 nm², with 164 atoms in the slab and its layer, 2×2 k-points and a cutoff of 540 eV", "whole_molecule": {"held_by": "no bond or hydrogen bond, going by distances", "shortest_distances_Å": {"its H to an inhibitor's H": 2.3}, "height_of_its_Ru_above_the_undisturbed_layer's_highest_heavy_atom_Å": 3.9, "bader_charge_of_the_bound_molecule_e": -0.01, "binding_energy_eV": {"r²SCAN+rVV10": -0.42, "rev-vdW-DF2": -0.35, "optB88-vdW": -0.51, "spread": "0.16 eV (38%)"}, "vibrations": "estimated", "desorption": {"log10_rate_constant_per_second": {"r²SCAN+rVV10": ["at once", "at once", "at once"], "rev-vdW-DF2": ["at once", "at once", "at once"], "optB88-vdW": [12.8, "at once", "at once"]}}}, "fastest_reaction_by_r²SCAN+rVV10_at_250_C": {"equation": "Ru(tmm)(CO)₃ → C₇H₅O₃Ru* + H*, by C–H scission", "doubts": ["Some of these results are doubtful; see the notes after them."], "sort": "scission of one of its C–H bonds", "lengths_at_its_top_Å": {"C–H, parting": 1.63}, "reaction_energy_eV": {"r²SCAN+rVV10": 0.12, "rev-vdW-DF2": 0.25, "optB88-vdW": 0.06, "spread": "0.19 eV (158%)"}, "vibrations": "estimated", "log10_prefactor_per_second_at_250_C": 11.9, "notes_on_the_results": {"doubts": ["By r²SCAN+rVV10 at 250 °C its H could return within a second, so its rate holds only if that H is carried off.", "Its saddle wasn't followed down to the reactants and the products.", "The search moved inhibitors by up to 2.8 Å across the face, and the energies include that. No barrier to those moves was calculated, so the layer may block more than this shows."]}}}}, "precursor_on_a_layer_with_one_molecule_missing": {"Ru(0001)": {"note": "These take the layer as given, though r²SCAN+rVV10 doesn't show it to stay at 150 or 250 or 350 °C.", "cell": "1.57 nm², with 148 atoms in the slab and its layer, 2×2 k-points and a cutoff of 540 eV", "not_searched": ["No further reaction was searched, since in the learned potential the precursor reacts freely with the face itself."], "whole_molecule": {"held_by": "bonding of its C to the face's Ru", "shortest_distances_Å": {"its C to the face's Ru": 2.14}, "height_of_its_Ru_above_the_undisturbed_layer's_highest_heavy_atom_Å": 0.4, "bader_charge_of_the_bound_molecule_e": -0.85, "binding_energy_eV": {"r²SCAN+rVV10": -1.55, "rev-vdW-DF2": -1.27, "optB88-vdW": -1.41, "spread": "0.28 eV (18%)"}, "vibrations": "estimated", "desorption": {"log10_prefactor_per_second_at_250_C": 17.8, "log10_rate_constant_per_second": {"r²SCAN+rVV10": [-0.5, 3.0, 5.4], "rev-vdW-DF2": [2.9, 5.8, 7.7], "optB88-vdW": [1.1, 4.4, 6.5], "spread": [3.4, 2.8, 2.3]}}}, "other_reactions": [{"equation": "Ru(tmm)(CO)₃ → its products* (Ru–C parted)", "doubts": ["Some of these results are doubtful; see the notes after them."], "r²SCAN+rVV10": {"reaction_energy_eV": -2.99}, "notes_on_the_results": {"doubts": ["No barrier was found.", "That nothing hinders its way from the gas is the learned potential's finding alone.", "The search moved inhibitors by up to 2.0 Å across the face, and the energies include that. No barrier to those moves was calculated, so the layer may block more than this shows."]}}]}}, "comparison": {"about": "These are calculated steps on ideal slabs, and no forecast of whether or where a film grows, even where the methods agree. A rule that we built on such steps called 22 of 50 published cases of selective deposition rightly (44%), where always saying “no selectivity” gets 25. What follows comes from the same states as the rates above. The precursor's uptake is how often an empty site gains it for at least a second. Where the bound molecule stays that long, every collision is assumed to count, less any that a calculated saddle before that state turns back. Otherwise it's the collisions times the chance of its likeliest reaction that leaves its central atom there. It has a range where a product can fall back or carry that atom off, or where the whole molecule, if it ignored its neighbours, would fill most sites but leaves within a second, as the further step that uses that state up takes a second or no time. Where r²SCAN+rVV10 has a by-product leave within that second, its calculated exit is the further step, and gives no range. By our own criterion the inhibitor stays where a lone molecule takes the layer's form within 100 s at 100 Pa, and then can't return to the gas within a second. A form that loses an H to a metal, or an acidic one to a bare metallic nitride's N or a metal's adsorbed O (whose hop to the metal is assumed), stays instead unless it's over 0.2 eV uphill in free energy, with that H adsorbed or gone as H₂ at 0.1 Pa, and always where we lack the H's energy. The layer is then taken to be complete, unless heat removes one of its molecules, or takes one over the top of a scission on a metal (other than a β hydrogen's), within a second, which may only thin it, and the precursor then has no rate. Nor has it where a form that wouldn't last crosses such a top, or loses one of two fragments other than H, sooner than it returns to the gas. Otherwise, where no form stays the surface is taken to be clean, though a few molecules may still break there, and where only another form does, whose layer wasn't calculated, the precursor has no rate. A layer is full by our own cut-off on what a further molecule gains, and a missing molecule's site is as it was before the inhibitor came. Further bonds, cross-links and reactions of a molecule's leftover ligands are left out, and only a few sorts of loss were searched. A form that has given off a by-product is assumed not to return, though on a hydroxylated oxide it might, by taking a neighbouring OH's proton.", "the_inhibitor's_fate": {"Ru(0001)": {"r²SCAN+rVV10": ["thins or decomposes", "thins or decomposes", "thins or decomposes"], "rev-vdW-DF2": ["thins or decomposes", "thins or decomposes", "thins or decomposes"], "optB88-vdW": ["thins or decomposes", "thins or decomposes", "thins or decomposes"]}, "SiO₂": {"r²SCAN+rVV10": ["doesn't stay", "doesn't stay", "doesn't stay"], "rev-vdW-DF2": ["doesn't stay", "doesn't stay", "doesn't stay"], "optB88-vdW": ["doesn't stay", "doesn't stay", "doesn't stay"], "HSE06-D3(BJ)": ["doesn't stay", "doesn't stay", "doesn't stay"], "ωB97M-V": ["doesn't stay", "doesn't stay", "doesn't stay"]}}, "log10_of_the_precursor's_uptake_on_Ru(0001)_over_that_on_SiO₂": {"without the inhibitor": {"r²SCAN+rVV10": [7.6, 8.0, "7.0 to 9.6"], "rev-vdW-DF2": [8.5, "7.9 to 9.6", "7.5 to 11.0"], "optB88-vdW": [4.5, "4.7 to 6.4", "4.8 to 8.3"], "spread": [4.0, 3.3, 2.7]}}, "at_250_C": {"the inhibitor": "By r²SCAN+rVV10, on Ru(0001) the inhibitor thins or decomposes, and on SiO₂ it doesn't stay. On Ru(0001) heat breaks up a better-held molecule of the layer in very roughly 10^-8 s (C₂H₅S* → C₂H₅* + S*, +0.1 eV), though its fragments may rejoin. What that leaves can differ from the calculated gap.", "without the inhibitor": "By r²SCAN+rVV10, on Ru(0001) the precursor binds by 4.2 eV and stays, and is assumed to be taken up at every collision, which is an upper limit, as any barrier on its way in is left out. On Ru(0001) its bound state already has a bond far longer than in the gas, and so is partly reacted. On SiO₂ the precursor is taken up by reacting (O–H* + Ru(tmm)(CO)₃ → O–Ru(CO)₃(tmm·H)*), at about 10^-4 s⁻¹. Its calculated uptake is at least tenfold faster on Ru(0001) by all 3 methods."}}, "run_times": {"about": "Measured hours of all the calculations that this pair draws on, most of which other records share. A card is a GPU.", "programs": ["dft", "dft", "PET-MAD-S 1.6.0", "simple-dftd3 1.7"], "r²SCAN+rVV10": {"core_hours": 1445.41}, "rev-vdW-DF2": {"core_hours": 211.14}, "optB88-vdW": {"core_hours": 201.8}, "HSE06-D3(BJ)": {"core_hours": 3.6, "card_hours": 0.05}, "ωB97M-V": {"core_hours": 8.11, "card_hours": 0.13}, "searches, and other runs": {"core_hours": 457.3, "card_hours": 0.17}}}